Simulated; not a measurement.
{"property": "hyperfine couplings of a paramagnetic defect, as ESR and ENDOR would see them", "host": "wurtzite AlN", "formula": "AlN", "defect": "Sb on a site of N", "symbol": "Sb_N", "charge": 3, "spin_S": "3/2", "method": "Every coupling is calculated by DFT, and not measured, in the plane-wave PAW program VASP 6.6.1 (a patched build), with the tensors as in Szász, Hornos, Marsman and Gali (Phys. Rev. B 88, 075202). Each is under its method's name: the screened hybrid HSE06; DD-PBE0, an unscreened hybrid with a share of 1/ε∞ = 0.236 of exact exchange (with ε∞ from r²SCAN in our DFT code); the meta-GGA r²SCAN; or the GGA PBEsol. With less exact exchange a trapped carrier tends to spread further. The cell has 160 sites, on r²SCAN's lattice from our DFT code, with the Γ point alone, a cutoff of 400 eV and the PAW files Al_GW, N and Sb_d_GW. The starting structure and the spin came from an earlier search over sites, shapes and spins, in r²SCAN and HSE06 in our DFT code. HSE06 relaxed it at that spin, aiming at forces under 0.05 eV/Å. Each method was then made self-consistent at that one structure and spin, from HSE06's orbitals. To show the one k-point's error, which is probably smaller in the hybrids, PBEsol was also run on a 2×2×2 Monkhorst–Pack mesh. The contact term includes VASP's perturbative term for the core's polarisation at N, which VASP finds with a GGA's potential in every method. It leaves out the frozen core's polarisation at Al and Sb. No zero-field splitting is given, since this method can't give one for spins on heavier atoms or on separate anions. The calculation is scalar-relativistic, with no spin–orbit coupling, and so has no g shift and no orbital term. It has no vibrations either. Nuclear spins, moments and abundances are from EasySpin's table, after Stone (IAEA INDC(NDS)-0658 and 0650).", "lab_check": "For nuclei other than transition-metal guests' own, the method passed its check against 73 measured couplings of 45 centres: HSE06's median error in a coupling's size was 7%, with 65 within 30%. DD-PBE0's was 7%, r²SCAN's 10% and PBEsol's 19%. HSE06's median error in 16 measured quadrupole couplings' sizes was 8%, and 58 of 71 centres had the point group of their source's model. Signs weren't checked, and many of the measured values were read from abstracts or from others' tables. Another 8 measured centres have no finished calculation.", "known_error": "In tests in HSE06 on a few centres, the largest coupling of the atom with the most spin changed by up to 7% in a cell twice as large (5 centres, in SiC, AlN, Si₃N₄ and HfO₂), by up to 3% with a higher cutoff and finer grids (9 centres), and by under 1% when relaxed further (10). In the first two of those tests, weaker couplings changed by up to 11% and 6%. All of those were at the Γ point. For five more centres in smaller cells of InGaZnO₄, In₂O₃ and ZnO, three of them at a mean-value point, the higher cutoff and finer grids changed none by over 4%. In narrower gaps the spin reaches further, and the errors are larger: for Se⁺ in Si, in PBEsol, 512 sites on a mesh changed the nearest Si's coupling by about 20%, and a weaker one by over a factor of two. Each PAW file was tested on a few small radicals or free ions, against all-electron X2C in PySCF in the same functional, with the coupling's operator by our own code. Each isotope below has VASP's error in a for the worst test with s-like spin, and for the worst with pure p or d spin, whose a comes from polarisation alone, where there was such a test. Those errors are percentages of the all-electron HSE06 value, and a positive one lies on the side away from zero. With p or d spin, much of r²SCAN's and PBEsol's difference from HSE06 in a is this error in the core's treatment, so b and the atoms' spins compare the functionals more fairly. The field gradients weren't tested in that way. Quadrupole couplings of B, Zn, Ga, Ge and In may be somewhat off. Searching 47 defects again, with three times the random moves, found a state that was over 0.1 eV lower at 5 of their 154 stable charges (3%), all in oxides.", "definitions": "Couplings are for H = S·A·I, with the state's whole spin S, and include the sign of the isotope's magnetic moment. The isotropic part a is the contact term. The axial part b is half of the dipolar principal value of largest size, so an axial tensor has a + 2b along its axis and a − b across it. At g = 2, 28.0 MHz splits a line by 1 mT. Vzz is the electric field gradient's principal value of largest size, and η is |Vxx − Vyy|/|Vzz|. In the methods other than HSE06, b and Vzz are from the principal values whose axes lie nearest to HSE06's. An atom's spin is the net spin, in electrons, of all the space that is nearer to it than to any other atom, so a vacancy's is shared among its neighbours. The parts by angular momentum are those within its PAW sphere, which misses much of a diffuse orbital and can take in some of a neighbour's. Places are in Å from the defect's middle. They and the axes are in the Cartesian frame of the primitive cell below. A small v is a vacancy.", "notes": ["Another state, with S = 1/2, was relaxed too, and in HSE06 lies 0.06 eV above this one, which is too close to tell which is the ground state.", "A list of an atom's neighbours stops at twelve, so more can lie within its range of lengths.", "The quadrupole coupling of Al may be somewhat too small, through its PAW file."], "structure_in_HSE06": {"in_words": "One Sb lies 0.33 Å from a 4-fold site of N, with 4 Al at 2.54 to 2.55 Å and 8 N at 2.92 to 3.20 Å. Of the host's other atoms, these have drawn together: Al–Al from 3.07 to 2.55 Å, Al–Al from 3.07 to 2.55 Å, Al–Al from 3.07 to 2.55 Å and Al–N from 3.08 to 1.98 Å.", "atoms_as_element_x_y_z_spin": ["Sb 0.00 0.00 0.00 1.32", "Al 0.00 0.01 -2.54 0.04", "Al 1.98 1.16 1.12 0.12", "Al 0.00 -2.29 1.13 0.12", "Al -1.97 1.17 1.13 0.12"]}, "spin_on_all_atoms_by_element": {"HSE06": {"Al": 0.49, "N": 1.19, "Sb": 1.32}, "DD-PBE0": {"Al": 0.49, "N": 1.19, "Sb": 1.32}, "r²SCAN": {"Al": 0.47, "N": 1.25, "Sb": 1.28}, "PBEsol": {"Al": 0.53, "N": 1.28, "Sb": 1.19}, "PBEsol on the mesh": {"Al": 0.54, "N": 1.26, "Sb": 1.2}}, "isotopes": {"¹²¹Sb": {"I": "5/2", "γ/2π_MHz/T": 10.255, "Q_barn": -0.543, "natural_abundance_percent": 57.21, "tests_on_radicals": {"with s-like spin": {"all_electron_a_in_HSE06_MHz": 2781, "VASP's_error_percent": {"HSE06": 3, "r²SCAN": -2, "PBEsol": 7}}, "with pure p spin": {"all_electron_a_in_HSE06_MHz": -213, "VASP's_error_percent": {"HSE06": 0, "r²SCAN": 128, "PBEsol": -37}}, "VASP's_error_in_b_in_HSE06_percent": 0}}, "²⁷Al": {"I": "5/2", "γ/2π_MHz/T": 11.103, "Q_barn": 0.1466, "natural_abundance_percent": 100.0, "tests_on_radicals": {"with s-like spin": {"all_electron_a_in_HSE06_MHz": 640, "VASP's_error_percent": {"HSE06": -1, "r²SCAN": -5, "PBEsol": 0}}, "with pure p spin": {"all_electron_a_in_HSE06_MHz": -118, "VASP's_error_percent": {"HSE06": 4, "r²SCAN": 11, "PBEsol": -4}}, "VASP's_error_in_b_in_HSE06_percent": 0}}, "¹⁴N": {"I": "1", "γ/2π_MHz/T": 3.078, "Q_barn": 0.02044, "natural_abundance_percent": 99.632, "tests_on_radicals": {"with s-like spin": {"all_electron_a_in_HSE06_MHz": 127, "VASP's_error_percent": {"HSE06": 2, "r²SCAN": 13, "PBEsol": 5}}, "with pure p spin": {"all_electron_a_in_HSE06_MHz": 26.2, "VASP's_error_percent": {"HSE06": 6, "r²SCAN": 67, "PBEsol": 22}}, "VASP's_error_in_b_in_HSE06_percent": 3}}}, "about_the_shells": "No symmetry was imposed on the runs. The approximate point group has those of the crystal's operations that keep the nearby atoms within 0.07 Å (0.2 Å in a flexible network, if its bonds match), and the main spins and their couplings within 15%, in HSE06 or on a mesh if one was run. Spins and tensors are averaged over it, since the supercell and its k-point often have less symmetry than the defect. Where they split like nuclei by more than that, the group found is too low. A shell is the nuclei of one element that lie about as far from the defect's middle and whose principal values match within about 5% of the largest, by symmetry or by chance. Its values are their mean, and its place, neighbours and axis are those of one of them. Only the defect's own atoms, those with the most spin and the most strongly coupled are given, and none that lies nearly as close to the defect's image in the next cell. The values are for one frozen structure, whose spin can be gathered on fewer atoms than ESR finds. A real centre that hops or tunnels between like distortions shows their average, and one on another of the host's sites may differ.", "approximate_point_group": "C3v", "shells": [{"nucleus": "¹²¹Sb", "count": 1, "role": "the defect's own and the one with the most spin in HSE06", "place_Å": "0.00 0.00 0.00", "neighbours": "4 Al at 2.54 to 2.55 Å", "spin_on_each_atom": {"HSE06": 1.325, "DD-PBE0": 1.317, "r²SCAN": 1.279, "PBEsol": 1.191, "PBEsol on the mesh": 1.196}, "spin_in_its_sphere_in_HSE06": {"s": 0.025, "p": 0.99, "d": 0.011, "f": 0.002}, "axial_b_MHz": {"HSE06": -8.71, "DD-PBE0": -8.68, "r²SCAN": -9.07, "PBEsol": -8.54, "PBEsol on the mesh": -9.2}, "principal_values_in_HSE06_MHz": [44.0, 44.0, 17.9], "axis_of_b_in_HSE06": "0.00 0.00 1.00", "quadrupole_coupling_eQVzz/h_MHz": {"HSE06": 81.9, "DD-PBE0": 81.5, "r²SCAN": 75.7, "PBEsol": 60.5, "PBEsol on the mesh": 71.3}, "η_in_HSE06": 0.0}, {"nucleus": "²⁷Al", "count": 1, "place_Å": "0.00 0.01 -2.54", "from_the_nearest_atom_with_the_most_spin_Å": 2.54, "neighbours": "4 N at 1.87 to 1.98 Å, 1 Sb at 2.54 Å and 3 Al at 2.55 Å", "spin_on_each_atom": {"HSE06": 0.042, "DD-PBE0": 0.042, "r²SCAN": 0.036, "PBEsol": 0.046, "PBEsol on the mesh": 0.046}, "spin_in_its_sphere_in_HSE06": {"s": -0.004, "p": 0.002, "d": 0.013}, "isotropic_a_MHz": {"HSE06": -14.2, "DD-PBE0": -13.9, "r²SCAN": -12.7, "PBEsol": -6.68, "PBEsol on the mesh": -6.7}, "axial_b_MHz": {"HSE06": 1.16, "DD-PBE0": 1.16, "r²SCAN": 1.01, "PBEsol": 1.09, "PBEsol on the mesh": 1.08}, "principal_values_in_HSE06_MHz": [-15.3, -15.3, -11.8], "axis_of_b_in_HSE06": "0.00 0.00 1.00", "quadrupole_coupling_eQVzz/h_MHz": {"HSE06": 8.42, "DD-PBE0": 8.39, "r²SCAN": 7.84, "PBEsol": 7.74, "PBEsol on the mesh": 7.72}, "η_in_HSE06": 0.0}, {"nucleus": "¹⁴N", "count": 3, "place_Å": "-1.59 0.94 -2.27", "from_the_nearest_atom_with_the_most_spin_Å": 2.93, "neighbours": "4 Al at 1.87 to 1.93 Å", "spin_on_each_atom": {"HSE06": 0.138, "DD-PBE0": 0.138, "r²SCAN": 0.142, "PBEsol": 0.139, "PBEsol on the mesh": 0.139}, "spin_in_its_sphere_in_HSE06": {"s": 0.008, "p": 0.094}, "isotropic_a_MHz": {"HSE06": 6.45, "DD-PBE0": 6.4, "r²SCAN": 7.64, "PBEsol": 5.28, "PBEsol on the mesh": 5.22}, "core's_part_of_a_in_HSE06_MHz": -2.29, "axial_b_MHz": {"HSE06": 2.4, "DD-PBE0": 2.41, "r²SCAN": 2.51, "PBEsol": 2.3, "PBEsol on the mesh": 2.3}, "principal_values_in_HSE06_MHz": [11.3, 4.07, 4.03], "axis_of_b_in_HSE06": "0.56 -0.32 0.76", "quadrupole_coupling_eQVzz/h_MHz": {"HSE06": -0.49, "DD-PBE0": -0.49, "r²SCAN": -0.49, "PBEsol": -0.47, "PBEsol on the mesh": -0.45}, "η_in_HSE06": 0.75}, {"nucleus": "²⁷Al", "count": 3, "place_Å": "1.98 1.16 1.12", "from_the_nearest_atom_with_the_most_spin_Å": 2.55, "neighbours": "3 N at 1.82 to 1.83 Å and 1 Sb at 2.55 Å", "spin_on_each_atom": {"HSE06": 0.12, "DD-PBE0": 0.12, "r²SCAN": 0.113, "PBEsol": 0.116, "PBEsol on the mesh": 0.117}, "spin_in_its_sphere_in_HSE06": {"s": -0.001, "p": 0.022, "d": 0.018}, "isotropic_a_MHz": {"HSE06": -6.13, "DD-PBE0": -5.8, "r²SCAN": -4.46, "PBEsol": -0.5, "PBEsol on the mesh": -0.21}, "axial_b_MHz": {"HSE06": 4.16, "DD-PBE0": 4.18, "r²SCAN": 3.97, "PBEsol": 3.9, "PBEsol on the mesh": 3.93}, "principal_values_in_HSE06_MHz": [-10.3, -10.3, 2.19], "axis_of_b_in_HSE06": "0.81 0.47 0.35", "quadrupole_coupling_eQVzz/h_MHz": {"HSE06": 22.4, "DD-PBE0": 22.4, "r²SCAN": 21.0, "PBEsol": 20.7, "PBEsol on the mesh": 20.7}, "η_in_HSE06": 0.01}, {"nucleus": "¹⁴N", "count": 6, "place_Å": "-3.15 0.02 0.32", "from_the_nearest_atom_with_the_most_spin_Å": 3.17, "neighbours": "4 Al at 1.83 to 1.92 Å", "spin_on_each_atom": {"HSE06": 0.084, "DD-PBE0": 0.084, "r²SCAN": 0.088, "PBEsol": 0.088, "PBEsol on the mesh": 0.086}, "spin_in_its_sphere_in_HSE06": {"s": 0.005, "p": 0.058}, "isotropic_a_MHz": {"HSE06": 3.37, "DD-PBE0": 3.34, "r²SCAN": 4.14, "PBEsol": 2.67, "PBEsol on the mesh": 2.94}, "core's_part_of_a_in_HSE06_MHz": -1.42, "axial_b_MHz": {"HSE06": 1.54, "DD-PBE0": 1.54, "r²SCAN": 1.63, "PBEsol": 1.53, "PBEsol on the mesh": 1.46}, "principal_values_in_HSE06_MHz": [6.45, 1.84, 1.82], "axis_of_b_in_HSE06": "1.00 -0.02 -0.03", "quadrupole_coupling_eQVzz/h_MHz": {"HSE06": -0.32, "DD-PBE0": -0.32, "r²SCAN": -0.32, "PBEsol": -0.3, "PBEsol on the mesh": -0.29}, "η_in_HSE06": 0.98}, {"nucleus": "²⁷Al", "count": 3, "place_Å": "-1.67 0.98 -4.20", "from_the_nearest_atom_with_the_most_spin_Å": 4.62, "neighbours": "4 N at 1.84 to 1.96 Å and 1 Al at 2.55 Å", "spin_on_each_atom": {"HSE06": 0.011, "DD-PBE0": 0.012, "r²SCAN": 0.012, "PBEsol": 0.013, "PBEsol on the mesh": 0.013}, "spin_in_its_sphere_in_HSE06": {"s": 0.001, "p": 0.005, "d": 0.003}, "isotropic_a_MHz": {"HSE06": 3.5, "DD-PBE0": 3.61, "r²SCAN": 4.29, "PBEsol": 4.36, "PBEsol on the mesh": 4.59}, "axial_b_MHz": {"HSE06": 0.98, "DD-PBE0": 0.98, "r²SCAN": 1.02, "PBEsol": 1.03, "PBEsol on the mesh": 1.03}, "principal_values_in_HSE06_MHz": [5.45, 2.6, 2.44], "axis_of_b_in_HSE06": "-0.04 0.02 1.00", "quadrupole_coupling_eQVzz/h_MHz": {"HSE06": -10.4, "DD-PBE0": -10.4, "r²SCAN": -10.0, "PBEsol": -10.0, "PBEsol on the mesh": -9.96}, "η_in_HSE06": 0.87}, {"nucleus": "¹⁴N", "count": 3, "place_Å": "1.58 0.93 2.89", "from_the_nearest_atom_with_the_most_spin_Å": 3.42, "neighbours": "4 Al at 1.82 to 1.91 Å", "spin_on_each_atom": {"HSE06": 0.052, "DD-PBE0": 0.052, "r²SCAN": 0.055, "PBEsol": 0.057, "PBEsol on the mesh": 0.057}, "spin_in_its_sphere_in_HSE06": {"s": 0.003, "p": 0.035}, "isotropic_a_MHz": {"HSE06": 1.99, "DD-PBE0": 1.97, "r²SCAN": 2.45, "PBEsol": 1.63, "PBEsol on the mesh": 1.72}, "core's_part_of_a_in_HSE06_MHz": -0.87, "axial_b_MHz": {"HSE06": 0.97, "DD-PBE0": 0.98, "r²SCAN": 1.05, "PBEsol": 0.99, "PBEsol on the mesh": 0.99}, "principal_values_in_HSE06_MHz": [3.94, 1.02, 1.0], "axis_of_b_in_HSE06": "0.51 0.30 0.81", "quadrupole_coupling_eQVzz/h_MHz": {"HSE06": 0.26, "DD-PBE0": 0.26, "r²SCAN": 0.26, "PBEsol": 0.24, "PBEsol on the mesh": 0.25}, "η_in_HSE06": 0.45}, {"nucleus": "²⁷Al", "count": 6, "place_Å": "3.16 3.67 0.91", "from_the_nearest_atom_with_the_most_spin_Å": 4.93, "neighbours": "4 N at 1.85 to 1.91 Å", "spin_on_each_atom": {"HSE06": 0.007, "DD-PBE0": 0.007, "r²SCAN": 0.008, "PBEsol": 0.009, "PBEsol on the mesh": 0.009}, "spin_in_its_sphere_in_HSE06": {"p": 0.004, "d": 0.002}, "isotropic_a_MHz": {"PBEsol": 2.71, "PBEsol on the mesh": 4.76}, "axial_b_MHz": {"HSE06": 0.69, "DD-PBE0": 0.69, "r²SCAN": 0.73, "PBEsol": 0.75, "PBEsol on the mesh": 0.72}, "principal_values_in_HSE06_MHz": [3.39, 1.34, 1.3], "axis_of_b_in_HSE06": "0.81 0.50 0.31", "quadrupole_coupling_eQVzz/h_MHz": {"HSE06": -5.28, "DD-PBE0": -5.28, "r²SCAN": -5.12, "PBEsol": -5.1, "PBEsol on the mesh": -5.1}, "η_in_HSE06": 0.59}], "agreement_between_methods": {"about": "Each is against HSE06. The overlap is 1 − Σ|s − s′|/Σ(|s| + |s′|) over all atoms, and is 1 where their spins are the same. The counts and the mean are over the shells above that have a principal value of 5 MHz or more in HSE06, and the mean is of the changes' sizes, in the principal value whose axis lies nearest to that of HSE06's largest. DD-PBE0 has nearly HSE06's share of exact exchange in this host, so their agreement is little test.", "DD-PBE0": {"overlap_of_the_atoms'_spins": 1.0, "shells_with_the_same_sign_of_a": "6 of 6", "same_strongest_shell": true, "mean_change_in_the_largest_principal_value_percent": 2}, "r²SCAN": {"overlap_of_the_atoms'_spins": 0.97, "shells_with_the_same_sign_of_a": "5 of 6", "same_strongest_shell": true, "mean_change_in_the_largest_principal_value_percent": 92}, "PBEsol": {"overlap_of_the_atoms'_spins": 0.95, "shells_with_the_same_sign_of_a": "6 of 6", "same_strongest_shell": true, "mean_change_in_the_largest_principal_value_percent": 68}}, "host_crystal": {"space_group": "P6_3mc", "primitive_cell_Å": ["3.1071 0.0000 0.0000", "-1.5536 2.6908 0.0000", "0.0000 0.0000 4.9789"], "supercell_matrix": [[-4, 0, 0], [1, -2, 2], [2, 5, 0]], "nearest_image_Å": 12.4}, "run_times": ["a rough start in PBEsol or PBEsol+U, an HSE06 relaxation, and the couplings in HSE06 and then in the three other methods, and in PBEsol on a mesh, in VASP (160 atoms): 2,504 s on 16 vCPUs (Intel Xeon).", "a rough start in PBEsol or PBEsol+U and an HSE06 relaxation of the other state, in VASP (160 atoms): 2,157 s on 16 vCPUs (Intel Xeon)."]}